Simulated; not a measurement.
{"formula": "HfNiPtCu", "space_group": "I-4m2", "property": "orbital make-up of the electronic states", "method": {"name": "r²SCAN, with Löwdin's projections of the states", "program": "our DFT code", "known_error": "In our tests on 61 crystals, our DFT code and VASP agreed within 0.05 eV on a centre and 1 point on a share nine times in ten, but another choice of orbitals often changes a share by 10 to 60% of itself, and typically moves a centre by 0.1 eV, or by 0.3 for an early metal's d and 0.7 for a metal's p."}, "notes": ["Our DFT code projects the states on free atoms' orbitals, made orthogonal by Löwdin's method, and our own script averages over energy, so counts and shares are approximate.", "A shell's centre is the mean energy of the middle 80% of its filled states, over all its element's atoms, and its marks are the means around their 10% and 90% points. Its count includes its share of the bonds, so a formally empty shell has one too.", "Energies are from the Fermi level, and states are counted down to −12 eV, or −17 for Hf 5d. A shell may have gaps between its marks, so its centre is a mean and needn't be a level. Weight in a distant band can pull a mark far out, and the centre too.", "Densities of states are of both spins, and are converged to about 5%, except beside narrow peaks and in dips. Those at the Fermi level are averaged over about 0.1 eV, so beside a steep edge they take in its tail.", "The rest of the states lies in shells that aren't named, such as most elements' outer s, or in no orbital, as between the atoms. Most metals' empty p shells aren't projected on, so their neighbours' counts and shares take in part of that weight.", "These states are calculated without spin–orbit coupling, which would split Hf 5d and Pt 5d."], "structure": {"cell": {"a": 3.871, "c": 7.649}, "sites": [["Hf", "2a", 0, 0, 0], ["Ni", "2c", 0, 0.5, 0.25], ["Pt", "2d", 0, 0.5, 0.75], ["Cu", "2b", 0, 0, 0.5]], "relaxed_in": "r²SCAN", "starting_structure": "a calculated one from the Alexandria database"}, "values": {"filled_shells": {"Hf 5d": {"electrons_per_atom": 3.2, "centre_eV": -3.23, "lower_mark_eV": -5.7, "upper_mark_eV": -0.6}, "Ni 3d": {"electrons_per_atom": 8.9, "centre_eV": -1.76, "lower_mark_eV": -3.5, "upper_mark_eV": -1.0}, "Pt 5d": {"electrons_per_atom": 8.9, "centre_eV": -4.04, "lower_mark_eV": -5.5, "upper_mark_eV": -1.8}, "Cu 3d": {"electrons_per_atom": 9.7, "centre_eV": -3.25, "lower_mark_eV": -4.7, "upper_mark_eV": -2.0}}, "states_at_the_fermi_level_per_eV_per_atom": 0.36, "mean_states_per_eV_per_atom_in_ranges_from_the_fermi_level": {"−1.5 to 0 eV": 1.07, "−0.3 to 0 eV": 0.42, "0 to 0.3 eV": 0.33, "0 to 1.5 eV": 0.47}, "shares_at_the_fermi_level_percent": {"Hf 5d": 40, "Ni 3d": 16, "Pt 5d": 8, "Cu 3d": 7, "the rest": 29}, "states_at_the_fermi_level_per_eV_per_atom_of_its_element": {"Hf 5d": 0.58, "Ni 3d": 0.23, "Pt 5d": 0.12, "Cu 3d": 0.097}}, "ground_state": {"method": "r²SCAN", "program": "our DFT code", "energy_above_hull_meV_per_atom": 39, "magnetic_order": "none"}, "notes_on_the_results": {"notes": ["Within 1.5 eV of the Fermi level the density of states, per eV and atom and averaged over about 0.1 eV, is highest (3.01) at −1.45 eV. It stays above half of that from −1.73 to −1.07 eV, which reaches beyond those 1.5 eV. Within 1.5 eV of the Fermi level it is lowest (0.25) at +0.70 eV."]}, "run_times": {"this_property": ["Our DFT code, r²SCAN single point with density of states (4 atoms, 10×10×10 k-mesh, 19×19×19 k-mesh for the density of states): 47 s on 4 vCPUs (AMD EPYC)."]}}